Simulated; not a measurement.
{"formula": "Sr2Pt4SbAs3", "space_group": "P-4m2", "property": "Mössbauer parameters", "of": {"nucleus": "121Sb"}, "method": {"name": "r²SCAN", "program": "dft", "known_error": "In our tests its isomer shifts missed 16 measured ones by 0.5 mm/s on average, and its quadrupole couplings missed 83 measured ones of various elements, three of them Sb's, by 10% in the median."}, "notes": ["The parameters are for atoms at rest. Velocities are for the γ ray of 37.13 keV. The coupling is eQVzz, for the ground level's tabulated quadrupole moment Q of −543 mb (Stone, IAEA, INDC(NDS)-0833, 2021).", "The isomer shift is against InSb, from the density at the nucleus by a straight line that is fitted to the measured shifts of 16 sites. In our tests that line put InSb itself at +0.47 mm/s, and not at zero. How well it ranks similar crystals hasn't been tested.", "Spin–orbit coupling is left out, which can move the gradients at and beside Pt and Sb. In our tests it moved some heavy elements' by next to nothing, and Bi's in Bi₂Se₃ by over half."], "values": {"sites": {"Sb": {"isomer_shift_mm_per_s": 0.1, "quadrupole_coupling_mm_per_s": 6.36, "Vzz_1e21_V_per_m2": -14.5, "asymmetry": 0, "Vzz_axis": "along c"}}}, "structure": {"cell": {"a": 4.539, "c": 10.139}, "sites": [["Sr", "2g", 0, 0.5, 0.2408], ["Pt", "1a", 0, 0, 0], ["Pt", "1b", 0.5, 0.5, 0], ["Pt", "2g", 0, 0.5, 0.6323], ["Sb", "1c", 0.5, 0.5, 0.5], ["As", "1d", 0, 0, 0.5], ["As", "2g", 0, 0.5, 0.8769]], "relaxed_in": "r²SCAN", "starting_structure": "a calculated one from the Alexandria database"}, "ground_state": {"method": "r²SCAN", "program": "dft", "energy_above_hull_meV_per_atom": 103, "magnetic_order": "none"}, "notes_on_the_results": {"notes": ["By Löwdin's projections, Sb's valence shell holds 1.58 s and 3.31 p electrons, of which the p orbital along the axis of Vzz holds 1.23 electrons, and the two across it 1.04 each on average. These counts move charge from anions to cations, so they compare only between sites with like neighbours, and to about 0.03 electron. In our tests an imbalance of under 0.2 electron followed the gradient poorly. In a few test crystals an s electron was worth about −19 mm/s of shift, and a p electron +1."]}, "run_times": {"this_property": ["r²SCAN single point with electric field gradients, 2 runs (10 atoms): 33 s (968 k-points) and 55 s (1,960 k-points) on 16 vCPUs (Intel Xeon).", "r²SCAN single point (10 atoms, 432 k-points): 70 s on 4 vCPUs (Intel Xeon).", "Together these used 28 vCPU-minutes."]}}